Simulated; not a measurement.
{"formula": "C14H18Cl2N6O6Pd", "space_group": "P-1", "property": "spin–orbit splittings at the band edges", "method": {"name": "r²SCAN with spin–orbit coupling", "program": "dft", "known_error": "In our tests on 11 semiconductors with no atom heavier than tellurium, r²SCAN's split-off energies were typically 5% under the measured ones (in Carrier and Wei, arXiv:cond-mat/0403409), while its gaps are usually too narrow, and its spin splittings have had only one test against measurement (Sakano et al., arXiv:1205.3005)."}, "notes": ["The bands, and so the gap, were made self-consistent with spin–orbit coupling, with no atom moved.", "The crystal has an inversion, which with time reversal keeps every level twofold, so no band's spins are split.", "Coordinates of k are in the reciprocal axes of the conventional cell.", "The remaining notes are on the crystal's structure and ground state.", "In a crystal of molecules, the gap in r²SCAN+rVV10 was typically 35 to 45% narrower than by G₀W₀ in our tests."], "structure": {"cell": {"a": 7.319, "b": 8.07, "c": 8.921, "alpha": 75.43, "beta": 76.16, "gamma": 70.9}, "sites": [["Pd", "1a", 0, 0, 0], ["C", "2i", 0.0673, 0.4239, 0.311], ["C", "2i", 0.0835, 0.1407, 0.6515], ["C", "2i", 0.2069, 0.7741, 0.4253], ["C", "2i", 0.2281, 0.8374, 0.2664], ["C", "2i", 0.2952, 0.1203, 0.6395], ["C", "2i", 0.3613, 0.526, 0.8499], ["C", "2i", 0.4145, 0.9499, 0.7138], ["O", "2i", 0.0784, 0.2375, 0.3737], ["O", "2i", 0.3642, 0.2418, 0.5634], ["O", "2i", 0.4555, 0.6654, 0.818], ["N", "2i", 0.0122, 0.7867, 0.4727], ["N", "2i", 0.0486, 0.8912, 0.2212], ["N", "2i", 0.3362, 0.8208, 0.7528], ["H", "2i", 0.0842, 0.4937, 0.6669], ["H", "2i", 0.118, 0.4284, 0.1856], ["H", "2i", 0.1643, 0.4628, 0.3625], ["H", "2i", 0.2067, 0.5766, 0.8987], ["H", "2i", 0.3089, 0.7292, 0.5061], ["H", "2i", 0.3585, 0.8501, 0.183], ["H", "2i", 0.3776, 0.4779, 0.7421], ["H", "2i", 0.4371, 0.4194, 0.9347], ["H", "2i", 0.4369, 0.0647, 0.2725], ["Cl", "2i", 0.188, 0.1881, 0.981]], "relaxed_in": "r²SCAN+rVV10", "starting_structure": "a measured one from the Crystallography Open Database"}, "values": {"r²SCAN_gap_without_the_coupling_eV": 2.16, "r²SCAN_gap_with_the_coupling_eV": 2.1, "valence_top_at": "zone-boundary point k = (0.5, 0.5, 0.5)", "conduction_bottom_at": "zone-boundary point k = (0, 0.5, 0.5)", "valence_spin_splitting_meV": 0, "valence_spin_splitting_coefficient_α_eV_Å": 0, "conduction_spin_splitting_meV": 0, "conduction_spin_splitting_coefficient_α_eV_Å": 0}, "ground_state": {"method": "r²SCAN+rVV10", "program": "dft", "energy_above_hull_meV_per_atom": 443, "magnetic_order": "none"}, "notes_on_the_results": {"notes": ["Without the coupling, neither edge is a threefold level that lies clear of the other bands, so no split-off energy is given.", "The remaining notes are on the crystal's structure and ground state.", "Its volume ends 7% smaller than in the measured structure from which it began. The calculation leaves out thermal and zero-point expansion."]}, "run_times": {"this_property": ["r²SCAN single point, 2 runs (47 atoms): 7 s (24 k-points) and 27 s (100 k-points) on 16 vCPUs (AMD EPYC).", "r²SCAN single point with band energies, 3 runs (47 atoms, 24 k-points): from 11 s (bands at 30 k-points) to 20 s (bands at 93 k-points) on 16 vCPUs (AMD EPYC), summing to 49 s.", "r²SCAN+SOC single point with band energies (47 atoms, 24 k-points, with a search for the band edges over many further k-points): 28 s on 16 vCPUs (AMD EPYC).", "Together these used 30 vCPU-minutes."]}}